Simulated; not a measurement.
{"defect": "a vacancy of O", "place": "3.3 Å into the amorphous HfO₂ from interface 1, the upper cation-terminated (001) face of InP under HfO₂", "stack": "HfO₂ on In-terminated InP(001)", "series": ["the O vacancy in a stack of HfO₂ on In-terminated InP(001), by its depth at interface 1, the upper cation-terminated (001) face of InP under HfO₂"], "model": "The clean cell has 221 atoms and is 11.8 × 11.8 Å in the plane. It repeats 16 Å of InP and 12 Å of amorphous HfO₂, with no vacuum. The cell is a periodic stack of 16 Å of InP(001), at its own r²SCAN lattice in the plane, and 12 Å of amorphous HfO₂, of about 9.7 g/cm³. The channel's two faces have 36 In–O and 2 In–H bonds. Two of the crystal's own bonds beside them have opened. The film has just enough oxygen to close every shell. The learned potentials NEP89 and PET-MAD melted the film and cooled it over about 160 ps, with restraints that kept the faces' chosen bonds, the layers and a small dipole, and kept it from crystallising. It was chosen from several such quenches for a clean gap and a weak field in the channel, in r²SCAN. r²SCAN made and undid 24 defects in it, to let it settle, and relaxed its atoms and its period. A real interface has many local structures, and this is only one model.", "method": "Plane-wave PAW DFT in our DFT code, with waves that fade out about a cutoff of 510 eV and end at 561, the one k-point (¼, ¼, ¼) and 0.01 eV of Gaussian smearing. The meta-GGA r²SCAN and the screened hybrid HSE06 each relaxed all the atoms, at a fixed lattice. The learned potential PET-MAD, which knows no charge, relaxed 64 starts near this site and proposed 8 forms. Rough neutral single points, and then the relaxed states' orbitals, suggested which charges could be stable with the Fermi level between about -1.6 and 2.9 eV on HSE06's scale below. No charge past ±4 was tried, nor past ±2 in a cell that differs from the clean one only by an O atom or an added H. r²SCAN relaxed the likeliest forms, and some that were built by rule, with the charge +2, +1 or 0. In each charge that it held, it also relaxed any new form among the lowest two that another learned potential found from those forms and 32 or more distortions. That search had two rounds, whose starts and forms are counted together, repeats included. The second had more and other distortions, and handed up to twice as many forms to r²SCAN. In the end each charge's Gaussian was moved across the layers from the defect's centre, by its fitted dipole over that charge and by 4 Å at most. The dipole was fitted again there, and that correction is the one used unless it gave a lower energy. The forms were then ranked again. HSE06 relaxed the lowest of them and further starts, with the charge +2, +1 or 0. Each charge's lowest state was then solved again, in every functional, with a free spin and a search for lower electronic states. A charge counts only if it stays at the defect. Its periodic images are removed by this study's own solution of Komsa and Pasquarello's model, with a Gaussian charge and a fitted dipole between layers of calculated permittivity, lined up at the far atoms. As a check, HSE06 relaxed each state again in a cell of twice the area, without that search. A layer's band edges are calculated apart, in the same functional on a k-mesh, and lined up by the potential at its inner atoms. They are the bulk material's, and lack a thin layer's confinement, though a monolayer's are those of the lone sheet. A crystal's have r²SCAN's shift from spin–orbit coupling, which nothing else has, and a glass's lie in the tails of its bands. No energy has vibrations or temperature.", "known_errors": "Against 10 measured levels of dangling bonds at Si and SiC under SiO₂, HSE06 was 0.58 eV off on average (28% of the gap). That failed our check, as it did no better between like cases than predicting no change. On Si its +1/0 levels were on average 0.31 eV too low (28%), and its 0/−1 levels 0.13 eV too high (12%). On SiC those of a C adatom over a second-layer C, which may not be the measured centre, were 2.01 eV too high (62%). Against 46 measured levels of main-group defects in bulk crystals, placed in the middle of such stacks' channels, HSE06 gave a value for 43, and was 0.13 eV off on average (7% of the gap). That missed our marks, but beat predicting no change between like cases. Against 24 measured levels of transition metals placed likewise, HSE06 was 0.18 eV off on average (13% of the gap). That passed our check. Against 9 measured levels in insulators, which are less surely assigned, HSE06 gave a value for 7, and was 0.54 eV off on average (8% of the insulator's calculated gap), mostly too low. That missed our marks, but beat predicting no change between like cases. Against 36 measured valence offsets at insulators, HSE06 was 0.73 eV off on average (36% of their size), mostly too low. That missed our marks, but beat predicting no change between like cases. HSE06's isotropic hyperfine couplings were a median of 22% from 9 measured ones. That missed our marks, but beat predicting no change between like cases. This stack's HSE06 barrier for holes from InP into amorphous HfO₂, as a mean over its interfaces, is 0.15 eV (8%) under one laboratory's measurement. This stack's HSE06 barrier for electrons from the valence edge of InP into amorphous HfO₂, as a mean over its interfaces, is 0.01 eV (0%) over one laboratory's measurement. A 4×4 k-mesh moved r²SCAN's formation energies of seven defects by up to 0.03 eV (about 1%) in a stack on Si that is 12 Å wide, and a Si vacancy's by 0.18 eV (about 5%) in one of 11 Å. The search for forms had one round unless the method says two, and it can miss a lower one, above all in a glass. After one round, a harder search put some charge over 0.1 eV lower in r²SCAN in 18 of 70 random defects, by 0.55 eV on average (19% of those formation energies) and up to 1.3. After two, a third round did so in 8 of 50 others, by 0.47 eV on average (23% of those formation energies) and up to 1.0. A state with fewer than two unpaired electrons had our DFT code's light search for lower electronic states, and its standard one lowered none of 180 such states. In 139 defects, VASP's r²SCAN levels on the same structures differed by 0.02 eV on average (0.8% of the first layer's HSE06 gap).", "notes": ["A cell of twice the area moves HSE06's energy of charge +2 by +0.38 eV, so the values aren't converged to better than that.", "No vacancy was annealed. An ionic glass can close up around an ionised one, so charge +2 may reach lower forms, which would raise its levels. In two bulk cells of amorphous IGZO, anneals gained 0.5 to 0.9 eV, though much of that may have been the glass's own ageing.", "The defect may have further levels in its own layer's wider gap, since a charge whose orbital lies in the bands of InP can't be kept on it here.", "A level within about 1 eV of an edge of amorphous HfO₂ may be that of a carrier which the glass traps by itself, beside the defect.", "At a level outside the gap of InP, one of the two charges would in time give its carrier to those bands. It stays at the defect here, since this thin cell's gap is wider or its own atoms hold it."], "conventions": "Edges, levels and orbitals count from each functional's own valence edge of InP, where that layer comes nearest to the defect. A formation energy has the Fermi level there, and exchanges atoms with O₂ molecules. Atoms keep their numbers in the clean stack. The near atoms' places count from the defect's centre, with z across the layers. Each is at its periodic image nearest that, so a bond may cross the cell's edge. An IAO charge is an atom's charge in our DFT code's intrinsic atomic orbitals. A distortion includes any shift of whole layers against each other, which so small a cell can exaggerate.", "the_site_in_the_clean_stack_in_HSE06": {"atoms": [{"atom": "O124", "bonds_angstrom": ["Hf 2.109", "Hf 2.186", "Hf 2.192", "Hf 2.202"], "bond_angles_degrees": [96.7, 101.9, 102.2, 104.3, 118.4, 134.9], "iao_charge": -0.78}], "distances_between_its_neighbours_angstrom": [3.21, 3.34, 3.41, 3.47, 3.76, 3.98]}, "band_edges_eV": {"HSE06": {"InP": {"valence": 0.0, "conduction": 1.32}, "amorphous HfO₂": {"valence": -1.69, "conduction": 3.87}}, "HISS": {"InP": {"valence": 0.0, "conduction": 1.7}, "amorphous HfO₂": {"valence": -2.09, "conduction": 4.26}}, "TASK": {"InP": {"valence": 0.0, "conduction": 1.78}, "amorphous HfO₂": {"valence": -1.27, "conduction": 4.05}}, "r²SCAN": {"InP": {"valence": 0.0, "conduction": 1.0}, "amorphous HfO₂": {"valence": -1.21, "conduction": 3.23}}, "G₀W₀ from HSE06, in the bulk crystal, on HSE06's scale, with no like correction to the defect's levels": {"known_error": "G₀W₀'s edges aren't shown to be better than the hybrids'. It has no vertex terms or vibrations, its gap of Si is 1.41 eV, or 26% over the 1.12 measured at room temperature, and a start from r²SCAN made seven crystals' gaps 6 to 15% narrower.", "InP": {"valence": -0.57, "conduction": 0.9}}}, "lowest held charges as the Fermi level rises through the gap of InP": {"HSE06": ["+2"], "HISS": ["+2"], "TASK": ["+2"], "r²SCAN": ["+2"]}, "charge_transition_levels": [{"charges": "+2/+1", "against InP": {"over the conduction edge": ["HSE06", "HISS", "TASK", "r²SCAN"]}, "in_HSE06": {"both_charges_can_be_the_lowest": false, "mass_weighted_distortion_angstrom_root_u": 30.3, "note": "The two charges differ in their bonds, so the distortion and any relaxation energy include that rebonding, which may have a barrier.", "from the edges of InP, eV": {"under_conduction": -3.24}, "from the edges of amorphous HfO₂, eV": {"over_valence": 6.25, "under_conduction": -0.7}, "at the fixed atoms of charge +1": {"vertical_level_eV": 1.02, "relaxation_energy_eV": 3.54}, "eV in a cell of twice the area": 4.18}}, {"charges": "+2/0", "against InP": {"over the conduction edge": ["HSE06", "HISS", "TASK", "r²SCAN"]}, "in_HSE06": {"both_charges_can_be_the_lowest": true, "mass_weighted_distortion_angstrom_root_u": 32.0, "note": "The two charges differ in their bonds, so the distortion and any relaxation energy include that rebonding, which may have a barrier.", "from the edges of InP, eV": {"under_conduction": -1.94}, "from the edges of amorphous HfO₂, eV": {"over_valence": 4.95, "under_conduction": 0.6}, "eV in a cell of twice the area": 3.08}}, {"charges": "+1/0", "eV": {"HSE06": 1.97, "HISS": 2.2, "TASK": 2.07, "r²SCAN": 1.71}, "against InP": {"over the conduction edge": ["HSE06", "HISS", "TASK", "r²SCAN"]}, "in_HSE06": {"both_charges_can_be_the_lowest": false, "note": "The two charges differ in their bonds, so the distortion and any relaxation energy include that rebonding, which may have a barrier.", "from the edges of InP, eV": {"over_valence": 1.97, "under_conduction": -0.65}, "from the edges of amorphous HfO₂, eV": {"over_valence": 3.66, "under_conduction": 1.9}, "at the fixed atoms of charge 0": {"vertical_level_eV": 0.79, "relaxation_energy_eV": 1.18}, "eV in a cell of twice the area": 1.97}}], "charge_states": [{"charge": "+2", "in_HSE06": {"net_spin_moment_mu_B": 0, "atoms": [{"atom": "Hf149", "bonds_angstrom": {"O155": 1.927, "O215": 1.978, "O151": 1.981, "O170": 2.056, "O153": 2.787}, "iao_charge": 1.62, "iao_charge_in_the_clean_stack": 1.64}, {"atom": "Hf207", "bonds_angstrom": {"O99": 2.017, "O170": 2.051, "O140": 2.086, "O217": 2.122, "O135": 2.186, "O100": 2.387}, "iao_charge": 1.61, "iao_charge_in_the_clean_stack": 1.53}, {"atom": "Hf145", "bonds_angstrom": {"O186": 2.034, "O135": 2.052, "O221": 2.104, "O188": 2.129, "O201": 2.17, "O217": 2.185}, "iao_charge": 1.6, "iao_charge_in_the_clean_stack": 1.59}, {"atom": "Hf210", "bonds_angstrom": {"O89": 1.979, "O217": 2.028, "O98": 2.04, "O177": 2.066, "O140": 2.131, "O209": 2.211}, "iao_charge": 1.46, "iao_charge_in_the_clean_stack": 1.45}, {"atom": "In5", "bonds_angstrom": {"O103": 2.078, "O134": 2.117, "P10": 2.601, "P13": 2.605}, "bond_angles_degrees": [94.6, 95.4, 103.1, 107.2, 117.0, 136.5], "iao_charge": 0.8, "iao_charge_in_the_clean_stack": 0.82}, {"atom": "O109", "bonds_angstrom": {"Hf205": 2.062, "Hf197": 2.105, "Hf169": 2.197}, "bond_angles_degrees": [99.5, 111.5, 121.4], "iao_charge": -0.78, "iao_charge_in_the_clean_stack": -0.79}, {"atom": "O121", "bonds_angstrom": {"Hf197": 2.043, "Hf180": 2.16, "Hf130": 2.347}, "bond_angles_degrees": [100.1, 119.8, 127.1], "iao_charge": -0.82, "iao_charge_in_the_clean_stack": -0.81}, {"atom": "Hf168", "bonds_angstrom": {"O114": 1.99, "O146": 2.023, "O132": 2.054, "O201": 2.155, "O129": 2.167, "O172": 2.244}, "iao_charge": 1.59, "iao_charge_in_the_clean_stack": 1.59}], "distances_across_the_defect_angstrom": {"Hf207–Hf210": 3.19, "Hf207–Hf145": 3.45, "Hf149–Hf207": 3.78, "Hf145–Hf210": 3.96, "Hf149–Hf145": 4.68, "Hf149–Hf210": 4.79}, "new_bonds_angstrom": {"In1–O141": 2.28, "O140–Hf207": 2.09, "Hf148–O206": 2.79, "Hf149–O153": 2.79, "Hf149–O155": 1.93, "Hf149–O215": 1.98, "Hf207–O217": 2.12, "O209–Hf210": 2.21}, "broken_bonds_angstrom": {"In5–O109": 2.76, "O121–Hf168": 2.87, "O125–Hf179": 3.44, "O125–Hf207": 3.31, "O140–Hf149": 3.95, "O141–Hf219": 3.21, "Hf143–O175": 2.94, "Hf149–O177": 3.15, "Hf149–O200": 3.03, "O155–Hf185": 3.28, "Hf163–O201": 2.92, "O167–Hf197": 3.25, "Hf195–O217": 3.53}, "largest_move_of_a_host_atom_angstrom": {"within 5 Å": 1.45}, "included_correction_for_periodic_images_eV": 0.15, "near_atoms_angstrom": {"O217": [-0.4, -0.95, -0.85], "Hf207": [0.02, 1.11, -1.11], "O135": [-1.83, 0.88, 0.03], "O170": [0.66, 2.06, 0.59], "Hf145": [-1.99, -1.07, 0.65], "O177": [1.99, -1.22, 0.64], "O140": [1.92, 0.31, -1.47], "Hf210": [1.41, -1.75, -1.27], "O188": [-1.41, -0.66, 2.66], "Hf149": [1.6, 1.43, 2.31], "O151": [1.37, -0.42, 2.99], "O99": [-0.69, 1.47, -2.97], "O221": [-1.36, -3.07, 0.75], "O100": [0.94, 3.25, -1.65], "O186": [-3.38, -1.72, -0.69], "O89": [1.78, -1.57, -3.21], "O98": [1.15, -3.76, -1.05], "O201": [-3.76, -0.38, 1.7], "O125": [3.13, -1.21], "O215": [2.35, 3.58], "O209": [3.46, -2.55, -1.01], "Hf180": [-2.97, 0.47, 3.43], "O132": [4.18, -1.44, 1.89], "O153": [1.67, 4.16, 1.78], "O155": [3.25, 1.93, 3.16], "O172": [-4.67, -3.24, 1.21], "O146": [-5.9, -1.2, 0.15], "O121": [-4.0, -1.1, 4.5], "Hf168": [-5.59, -1.42, 2.14], "O129": [-5.95, 0.36, 3.32], "Hf197": [-3.15, -2.63, 5.55], "O114": [-5.89, -2.99, 3.32], "O134": [-2.76, -1.05, 7.21], "Hf130": [-5.77, 0.13, 5.44], "O109": [-4.32, -3.2, 7.21], "O103": [-1.11, -3.4, 8.4], "In5": [-2.1, 9.05], "Hf169": [-4.58, -5.33, 6.75], "Hf205": [5.68, -2.29, 7.61], "P13": [-1.47, -0.35, 10.62], "P10": [-4.23, -2.99, 10.87]}}, "change of HSE06's formation energy in a cell of twice the area, eV": 0.38, "higher_forms_without_the_electronic_search": {"HSE06": [{"eV_higher": 0.19, "net_spin_moment_mu_B": 0, "new_bonds_angstrom": {"O140–Hf207": 2.01, "Hf149–O155": 1.94, "Hf149–O215": 2.08, "O209–Hf210": 2.24}, "broken_bonds_angstrom": {"O140–Hf149": 3.8, "O140–Hf220": 3.49, "O155–Hf185": 3.34}}], "r²SCAN": [{"eV_higher": 0.15, "net_spin_moment_mu_B": 0, "new_bonds_angstrom": {"O140–Hf207": 2.01, "Hf149–O155": 1.96, "Hf149–O215": 2.1, "O209–Hf210": 2.26}, "broken_bonds_angstrom": {"O135–Hf191": 3.7, "O140–Hf149": 3.78, "O140–Hf220": 3.47, "O155–Hf185": 3.19}}, {"eV_higher": 0.28, "net_spin_moment_mu_B": 0, "new_bonds_angstrom": {"In1–O141": 2.33, "Hf148–O206": 2.38, "Hf149–O153": 2.83, "Hf149–O155": 1.97, "Hf149–O215": 2.0, "O209–Hf210": 2.29}, "broken_bonds_angstrom": {"In88–O100": 2.79, "O140–Hf149": 3.92, "O141–Hf219": 3.04, "Hf149–O177": 3.08, "Hf149–O200": 3.07, "O155–Hf185": 3.2, "O167–Hf197": 2.94, "O170–Hf179": 3.35}}]}}, {"charge": "+1", "formation_energy_eV": {"HSE06": 4.05, "HISS": 4.23, "r²SCAN": 4.6}, "in_HSE06": {"net_spin_moment_mu_B": 1, "atoms": [{"atom": "Hf149", "bonds_angstrom": {"O170": 1.987, "O151": 2.054, "O177": 2.151, "O200": 2.18, "O140": 2.43}, "iao_charge": 1.43, "iao_charge_in_the_clean_stack": 1.64}, {"atom": "Hf207", "bonds_angstrom": {"O99": 1.992, "O125": 1.993, "O135": 2.031, "O170": 2.045, "O100": 2.203}, "iao_charge": 1.47, "iao_charge_in_the_clean_stack": 1.53}, {"atom": "Hf145", "bonds_angstrom": {"O221": 2.035, "O186": 2.041, "O135": 2.061, "O188": 2.102, "O217": 2.156, "O201": 2.237}, "iao_charge": 1.55, "iao_charge_in_the_clean_stack": 1.59}, {"atom": "Hf210", "bonds_angstrom": {"O217": 1.977, "O89": 1.987, "O98": 2.052, "O177": 2.074, "O140": 2.097, "O209": 2.457}, "iao_charge": 1.4, "iao_charge_in_the_clean_stack": 1.45}], "distances_across_the_defect_angstrom": {"Hf149–Hf210": 3.38, "Hf149–Hf207": 3.49, "Hf207–Hf145": 3.77, "Hf145–Hf210": 3.8, "Hf207–Hf210": 4.05, "Hf149–Hf145": 4.15}, "new_bonds_angstrom": {"O209–Hf210": 2.46}, "largest_move_of_a_host_atom_angstrom": {"within 5 Å": 0.49, "beyond": 0.19}, "hirshfeld_spins": {"Hf149": 0.37, "Hf207": 0.13, "Hf210": 0.1, "Hf145": 0.07}, "hyperfine_couplings_MHz": [{"atom": "Hf149", "isotope": "Hf-177", "isotropic": 276.7, "principal_values": [269.0, 274.2, 287.0]}, {"atom": "O140", "isotope": "O-17", "isotropic": -29.7, "principal_values": [-41.1, -24.3, -23.8]}, {"atom": "Hf207", "isotope": "Hf-177", "isotropic": 29.1, "principal_values": [23.7, 24.5, 39.1]}, {"atom": "O217", "isotope": "O-17", "isotropic": -26.4, "principal_values": [-37.9, -21.0, -20.2]}], "localised_orbitals": [{"eV": 1.36, "spin": "up", "filling": 1.0, "share_on_the_near_atoms": 0.88, "largest_shares": {"Hf149": 0.31, "Hf207": 0.09, "O217": 0.08, "O140": 0.07}}], "included_correction_for_periodic_images_eV": 0.05, "near_atoms_angstrom": {"O217": [-0.66, -1.79, -0.92], "O135": [-2.01, 0.76, -0.22], "Hf149": [1.7, 0.73, 1.15], "Hf207": [-0.63, 1.92, -1.16], "O170": [0.6, 2.23, 0.45], "Hf145": [-1.99, -1.11, 0.64], "Hf210": [1.29, -1.65, -1.21], "O177": [2.03, -1.35, 0.7], "O140": [2.38, 0.14, -1.11], "O188": [-1.37, -0.64], "O151": [1.43, 2.85], "O99": [-0.79, 1.58, -3.12], "O221": [-1.66, -3.1, 0.94], "O89": [1.63, -1.31, -3.14], "O186": [-3.44, -1.71, -0.67], "O125": [-2.1, 3.21, -0.82], "O100": [0.77, 3.51, -1.76], "O98": [1.22, -3.69, -1.08], "O201": [-3.72, -0.09, 1.61], "O200": [3.81, 1.19, 0.82], "O209": [-2.6, -1.06]}}, "change of HSE06's formation energy in a cell of twice the area, eV": 0.0}, {"charge": "0", "formation_energy_eV": {"HSE06": 6.02, "HISS": 6.44, "r²SCAN": 6.31}, "in_HSE06": {"net_spin_moment_mu_B": 0, "atoms": [{"atom": "Hf149", "bonds_angstrom": {"O170": 1.996, "O151": 2.063, "O200": 2.2, "O177": 2.222, "O140": 2.293}, "iao_charge": 1.37, "iao_charge_in_the_clean_stack": 1.64}, {"atom": "Hf207", "bonds_angstrom": {"O99": 2.006, "O125": 2.027, "O135": 2.04, "O170": 2.051, "O100": 2.262}, "iao_charge": 1.36, "iao_charge_in_the_clean_stack": 1.53}, {"atom": "Hf145", "bonds_angstrom": {"O221": 2.046, "O186": 2.066, "O135": 2.073, "O188": 2.128, "O217": 2.151, "O201": 2.35}, "iao_charge": 1.45, "iao_charge_in_the_clean_stack": 1.59}, {"atom": "Hf210", "bonds_angstrom": {"O217": 1.974, "O89": 2.003, "O177": 2.06, "O98": 2.088, "O140": 2.109}, "iao_charge": 1.23, "iao_charge_in_the_clean_stack": 1.45}], "distances_across_the_defect_angstrom": {"Hf149–Hf210": 3.13, "Hf149–Hf207": 3.35, "Hf145–Hf210": 3.44, "Hf207–Hf210": 3.69, "Hf149–Hf145": 3.98}, "largest_move_of_a_host_atom_angstrom": {"within 5 Å": 0.19, "beyond": 0.08}, "localised_orbitals": [{"eV": 1.07, "spin": "both", "filling": 1.0, "share_on_the_near_atoms": 0.92, "largest_shares": {"Hf149": 0.2, "Hf210": 0.16, "Hf207": 0.13, "Hf145": 0.1}}], "included_correction_for_periodic_images_eV": 0.0, "near_atoms_angstrom": {"Hf149": [1.64, 0.69, 1.05], "Hf210": [1.06, -1.46, -1.15], "Hf207": [-0.64, 1.82, -1.11], "Hf145": [-1.9, -1.06, 0.55], "O217": [-0.86, -1.91, -1.13], "O135": [-2.23, 0.74, -0.42], "O170": [0.58, 2.27, 0.46], "O177": [2.05, -1.46, 0.65], "O140": [2.42, 0.15, -1.03], "O188": [-1.37, -0.61, 2.56], "O151": [1.42, -0.41, 2.79], "O221": [-1.59, -3.05, 0.93], "O99": [-0.78, 1.58, -3.1], "O89": [1.6, -1.25, -3.07], "O98": [1.23, -3.53, -1.02], "O125": [-2.05, 3.22, -0.72], "O186": [-1.72, -0.61], "O100": [0.78, 3.45, -1.77], "O201": [-3.72, -0.02, 1.6], "O200": [3.77, 1.22, 0.9]}}, "change of HSE06's formation energy in a cell of twice the area, eV": 0.0}], "to_add_to_HSE06's_formation_energies_eV": {"with O from amorphous HfO₂ that is in equilibrium with the element Hf": -5.2}, "agreement_of_the_functionals": {"formation_energies_of_one_sign": "2 of 3"}, "run_times": ["r²SCAN relaxation in our DFT code, 10 runs (220 to 221 atoms): 169 to 1,659 s each on 16 vCPUs (AMD EPYC, Intel Xeon, Intel Xeon 6975P-C).", "search of the defect's forms with the learned potential PET-MAD, 2 runs (220 atoms): 303 to 439 s each on 16 vCPUs (Intel Xeon).", "r²SCAN single point with a search for lower states in our DFT code (221 atoms): 195 s on 32 vCPUs (AMD EPYC).", "r²SCAN rough single points on the proposed forms in our DFT code, 3 runs (220 atoms): 66 to 267 s each on 16 vCPUs (AMD EPYC 9755, Intel Xeon).", "relaxations with a learned potential, and not DFT, 6 runs (220 atoms): 4 to 25 s each on one shared H100.", "r²SCAN relaxation in our DFT code, 10 runs (220 to 221 atoms): 14 to 31 s each on one H100.", "r²SCAN single point with a search for lower states in our DFT code, 3 runs (220 atoms): 18 to 28 s each on one H100.", "HSE06 relaxation in our DFT code (221 atoms): 416 s on 32 vCPUs (AMD EPYC).", "HSE06 single point with a search for lower states in our DFT code (221 atoms): 71 s on one H200.", "HSE06 relaxation in our DFT code, 8 runs (220 to 442 atoms): 21 to 167 s each on one H100.", "HSE06 single point with a search for lower states in our DFT code, 5 runs (220 atoms): 62 to 77 s each on one H100.", "HISS single point with a search for lower states in our DFT code, 3 runs (220 atoms): 87 to 94 s each on one H100.", "HISS single point with a search for lower states in our DFT code (221 atoms): 102 s on one H200.", "TASK single point with a search for lower states in our DFT code, 3 runs (220 atoms): 18 to 31 s each on one H100.", "TASK single point with a search for lower states in our DFT code (221 atoms): 180 s on 32 vCPUs (AMD EPYC)."]}